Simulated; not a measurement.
{"formula": "Ni2RuPt3", "space_group": "Cmmm", "property": "Mössbauer parameters", "of": {"nucleus": "99Ru"}, "method": {"name": "r²SCAN", "program": "dft", "known_error": "In our tests its isomer shifts missed 11 measured ones by 0.06 mm/s on average, of a range of 1.9."}, "notes": ["The parameters are for atoms at rest. Velocities are for the γ ray of 89.4 keV. The coupling is eQVzz, for the excited level's tabulated quadrupole moment Q of +231 mb (Stone, IAEA, INDC(NDS)-0833, 2021).", "The hyperfine field rests on the calculated magnetic order, leaves out its orbital and dipolar parts, which can be as large, and isn't given as a value. In our tests on two oxides, with parallel spins, it was 0.9 and 2.9 times the measured one.", "The isomer shift is against Ru metal, from the density at the nucleus by a straight line that is fitted to the measured shifts of 11 sites. Four of those are complex ions, which we calculated in salts of our own choice. We haven't compared this nucleus's calculated couplings with measured ones.", "Spin–orbit coupling is left out, which can move the gradients at and beside Pt. In our tests it moved some heavy elements' by next to nothing, and Bi's in Bi₂Se₃ by over half.", "The gradients are those of the magnetic state, whose order, uneven filling of the orbitals or slight distortion can give a site a gradient or an asymmetry that the structure's symmetry forbids.", "The remaining notes are on the crystal's structure and ground state.", "The magnetic orders were compared without spin–orbit coupling, which is strong on Ru, and can change which is lowest.", "r²SCAN can give a metal moments that are too large, or that the real one lacks, and can choose the wrong order."], "structure": {"cell": {"a": 3.815, "b": 11.47, "c": 7.454}, "sites": [["Ni", "2a", 0, 0, 0], ["Ni", "2d", 0, 0, 0.5], ["Ni", "4i", 0, 0.3313, 0], ["Ru", "4j", 0, 0.3291, 0.5], ["Pt", "4l", 0, 0.5, 0.2453], ["Pt", "8n", 0, 0.1651, 0.2443]], "relaxed_in": "r²SCAN", "starting_structure": "a calculated one from the Alexandria database"}, "values": {"sites": {"Ru": {"isomer_shift_mm_per_s": -0.26, "quadrupole_coupling_mm_per_s": 0.11, "Vzz_1e21_V_per_m2": 1.4, "asymmetry": 0.34, "Vzz_axis": "along a", "contact_hyperfine_field_T": null}}}, "ground_state": {"method": "r²SCAN", "program": "dft", "energy_above_hull_meV_per_atom": 56, "magnetic_order": "ferromagnetic"}, "notes_on_the_results": {"notes": ["At Ru the calculation gives a contact hyperfine field of −25.3 T, counted as positive along the crystal's net spin moment.", "By Löwdin's projections, Ru's d orbitals hold 7.22 electrons, and dxy + dx²−y² − (dxz + dyz)/2 − dz² is 0.00, with z along the axis of Vzz. These counts move charge from anions to cations, so they compare only between sites with like neighbours, and to about 0.03 electron. A positive imbalance makes Vzz more positive, but uneven p orbitals, which aren't counted, often outweigh it."]}, "run_times": {"this_property": ["r²SCAN single point with electric field gradients, 2 runs (12 atoms, spin-polarised): 42 s (540 k-points) and 85 s (1,152 k-points) on 16 vCPUs (AMD EPYC).", "r²SCAN single point (12 atoms, 540 k-points, spin-polarised): 67 s on 16 vCPUs (AMD EPYC).", "Together these used 52 vCPU-minutes."]}}